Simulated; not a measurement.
{"formula": "MgCrN2", "space_group": "Pna2_1", "property": "plasma frequency and Fermi velocity", "method": {"name": "r²SCAN", "program": "The DFT code and BoltzTraP2 26.3.1", "known_error": "In our tests on 28 metals, its plasma frequencies missed the measured ones by 13% in the median and were mostly too high, most of all in the magnets Fe and FeSn, at 1.7 and 2.6 times the measured."}, "notes": ["BoltzTraP2 interpolated the bands from 1224 irreducible k-points. The sums over the Fermi surface are at 300 K, without spin–orbit coupling. The plasma frequency is Drude's, unscreened. All electrons are taken to have one mean free path λ, which isn't calculated. Correlations that make electrons heavier are left out.", "These are the figures of the magnetic order that is given, and can change much with that order.", "The remaining notes are on the crystal's structure and ground state.", "r²SCAN can give a metal moments that are too large, or that the real one lacks, and can choose the wrong order."], "caution": "Some of these results are doubtful; see the notes after them.", "structure": {"cell": {"a": 5.621, "b": 6.552, "c": 5.062}, "sites": [["Mg", "4a", 0.09, 0.1222, 0], ["Cr", "4a", 0.0739, 0.6278, 0.0091], ["N", "4a", 0.0604, 0.6056, 0.3745], ["N", "4a", 0.1039, 0.1443, 0.4183]], "relaxed_in": "r²SCAN", "starting_structure": "a calculated one from the Materials Project"}, "values": {"plasma_frequency_eV": 0.8, "rms_fermi_velocity_1e5_m_per_s": 1.58, "resistivity_times_mean_free_path_1e-16_ohm_m2": 147, "lowest_plasma_frequency_eV": 0.66, "highest_plasma_frequency_eV": 0.88, "resistivity_times_mean_free_path_along_best_axis_1e-16_ohm_m2": 126, "resistivity_times_mean_free_path_along_worst_axis_1e-16_ohm_m2": 189, "spin_polarisation_of_current_percent": 100}, "ground_state": {"method": "r²SCAN", "program": "dft", "energy_above_hull_meV_per_atom": 55, "magnetic_order": "ferromagnetic"}, "notes_on_the_results": {"notes": ["The plasma frequency is 0.88 eV along c, 0.84 along a and 0.66 along b, with a root mean square of 0.80.", "The resistivity times λ is 126 × 10⁻¹⁶ Ω m² along c, 138 along a and 189 along b, with a harmonic mean of 147.", "The mean plasma frequency is 0.80 eV for the majority spin and 0.00 eV for the minority spin, which add in squares. In these sums the two spins have 0.11 and 0.00 states per eV and atom. With one relaxation time, the current's spin polarisation is 100%, in favour of the majority spin.", "In this method it has few carriers, whose number rests on a slight overlap of the bands, so these figures are only rough.", "The remaining notes are on the crystal's structure and ground state.", "Another structure of this formula, one built by analogy with a form of MgMnN₂, in space group C2/m, lies 21 meV per atom below the crystal.", "The ground state's bands, in r²SCAN, touch or overlap only slightly, and that functional can close a real gap."]}, "run_times": {"this_property": ["r²SCAN single point with band energies, 8 runs (16 atoms, 480 k-points, spin-polarised): from 27 s (bands at 84 k-points) to 86 s (bands at 612 k-points) on 16 vCPUs (AMD EPYC), summing to 7.0 min.", "BoltzTraP2, band interpolation and Boltzmann transport, 4 runs (16 atoms): from 2 s (4 bands, 180 irreducible k-points) to 8 s (5 bands, 1,224 irreducible k-points) on 4 vCPUs (Intel Xeon), summing to 17 s.", "Together these used 1.9 vCPU-hours."]}}